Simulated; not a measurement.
{"formula": "FeCo0.733Si0.267", "space_group": "Pm-3m", "property": "random alloy", "of": {"alloy": "FeCo1-xSix", "x": 0.267}, "method": {"name": "r²SCAN on a special quasirandom cell of 60 atoms, at 0 K and without the entropy of mixing", "program": "The DFT code, and icet 4.0 for the arrangement", "known_error": "We have no test on such alloys, and in our tests on eight alloys of two metals, the mixing energy missed the measured or fitted one by 17 meV per atom on average, and by 48 in Cu–Au."}, "notes": ["The cell's spins were started in the ferromagnetic order that was found for FeCo. No other start was tried, so a lower state may exist, and a real alloy's spins may be disordered. The mixing energy is taken from each end member's own lowest state, which for FeSi has no moments.", "In our tests on metals, r²SCAN made strong magnets' moments 14% too large on average, and gave moments to many that have no magnetic order, which can also shift a mixing energy.", "The distances are means over each shared site's 8 nearest atoms.", "The formation energy is relative to ferromagnetic bcc Fe, ferromagnetic fcc Co (lower in r²SCAN than its usual form) and diamond Si.", "r²SCAN puts the magnetic metals Cr, Fe and Co too low in energy beside many of their compounds, so one that has been made can seem unstable, most of all where that element is among its competing phases. In our tests, the formation energies of CoSb, Co₂P, Zr₂Co, HfCo₂, FeGe, FeSi and Cr₃Si lay about 0.1 to 0.2 eV per atom above measured ones, but those of Pt's alloys with Cr or Fe (CrPt₃, FePt, FePt₃ and Fe₃Pt) lay about as far below."], "values": {"mixing_energy_meV_per_atom": 78.5, "interaction_parameter_eV_per_shared_site": 0.803, "formation_energy_eV_per_atom": -0.154, "net_spin_moment_μB_per_atom": 2.01, "mean_sizes_of_spin_moments_in_atomic_spheres_μB": {"Fe": 2.73, "Co": 2.02, "Si": 0.07}, "density_g_per_cm3": 7.79, "volume_Å3_per_atom": 11.35, "volume_above_vegards_law_percent": 2.5, "mean_nearest_neighbour_distances_Å": {"Fe–Co": 2.45, "Fe–Si": 2.45}}, "structure": {"cell": {"a": 2.832}, "sites": [["Fe", "1a", 0, 0, 0], [{"Co": 0.733, "Si": 0.267}, "1b", 0.5, 0.5, 0.5]], "relaxed_in": "r²SCAN", "starting_structure": "one between the relaxed FeCo and FeSi, both begun in the structure of FeCo, which is a measured one from the Crystallography Open Database"}, "ground_state": {"method": "r²SCAN", "program": "dft", "energy_above_hull_meV_per_atom": 132}, "notes_on_the_results": {"notes": ["Among measured and predicted phases the hull is of Fe3Co3Si2 (R3m), Fe5Co3 (Im-3m) and Fe5Co2 (R-3m), and lies 53 meV per atom below the end members in this structure, from which the mixing energy is taken.", "The mixing energy takes the end members on the cell's own k-points, and would be 78.7 meV per atom with them on their usual meshes. In our tests on small cells of metals, the k-points left errors of up to 4 meV per atom in the mixing energy.", "The structure is the supercell's average, in FeCo's symmetry, and the atoms lie up to 0.11 Å from its sites. A learned potential took the relaxation's first steps, and DFT finished it."]}, "run_times": {"this_property": ["r²SCAN single point, 9 runs: from 3 s (2 atoms, 3,456 k-points, light settings) to 22 s (8 atoms, 864 k-points, spin-polarised, light settings) on 4 vCPUs, summing to 97 s.", "r²SCAN single point, 2 runs (8 atoms, spin-polarised): 5 s (864 k-points, light settings) and 13 s (936 k-points) on 16 vCPUs (AMD EPYC).", "r²SCAN relaxation, 6 runs (spin-polarised): from 11 s (2 atoms, 4,000 k-points, 5 steps) to 76 s (4 atoms, 4,608 k-points, 5 steps) on 4 vCPUs, summing to 2.7 min.", "r²SCAN relaxation (8 atoms, 936 k-points, spin-polarised, 9 steps): 27 s on 16 vCPUs (AMD EPYC).", "r²SCAN single point, 2 runs (spin-polarised, light settings): 30 s (2 atoms, 3,456 k-points) and 41 s (8 atoms, 864 k-points) on 4 vCPUs.", "r²SCAN single point with band energies (2 atoms, 9,826 k-points, bands at 285 k-points, spin-polarised): 13 s on 4 vCPUs (Intel Xeon 6975P-C).", "The learned potential PET-OMat, first guess at the structure, which DFT may not use (2 atoms): 9 s on 4 vCPUs (AMD EPYC).", "r²SCAN single point, 14 runs: from 2 s (2 atoms, 3,456 k-points, light settings) to 21 s (2 atoms, 4,500 k-points) on 4 vCPUs, summing to 1.8 min.", "r²SCAN single point, 2 runs (spin-polarised): 24 s (2 atoms, 4,500 k-points) and 7.5 min (60 atoms, 150 k-points) on 16 vCPUs (AMD EPYC).", "r²SCAN relaxation, 6 runs: from 5 s (2 atoms, 9,826 k-points, 4 steps) to 13 s (2 atoms, 4,394 k-points, 6 steps) on 4 vCPUs (AMD EPYC), summing to 49 s.", "r²SCAN relaxation (60 atoms, 72 k-points, spin-polarised, 5 steps): 7.6 min on 16 vCPUs (AMD EPYC).", "r²SCAN single point with band energies, 4 runs (2 atoms, 2,000 k-points): from 4 s (bands at 338 k-points) to 6 s (bands at 1,017 k-points) on 4 vCPUs (Intel Xeon), summing to 18 s.", "The learned potential PET-OMat, relaxations of the shaken end members, with the choice of their supercell (60 atoms): 22 s on 4 vCPUs (AMD EPYC).", "icet and the learned potential PET-OMat, search for a special quasirandom structure, and its relaxation to start DFT from (60 atoms): 26 s on 4 vCPUs (Intel Xeon).", "Together these used 5.0 vCPU-hours.", "Its runs, timed or not, include those on its pure end members."]}}